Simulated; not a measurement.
{"formula": "La2Co2SnGeC", "space_group": "Cm", "property": "Bader charges", "method": {"name": "r²SCAN, with Bader's analysis of the density", "program": "our DFT code", "known_error": "In our tests on over 100 crystals, our DFT code's and VASP's mean charges of an element differed by 0.01 e in the median, and by about 0.3 e at most, in perchlorates, where our DFT code's match a calculation with all the electrons."}, "notes": ["Sites are numbered by element in the order of the structure's list, and are given only where an element's atoms differ by 0.05 e or more.", "A Bader charge is not an oxidation state: in a salt it's usually smaller, and in an alloy it also counts how the atoms share the space.", "Our own script averages the atoms' charges, and gives any maximum of the density on a bond between two like atoms of a non-metal or metalloid to those atoms.", "Electrons between the atoms, as in an electride, count as an atom's unless the density has a maximum there.", "The values leave out spin–orbit coupling.", "The remaining notes are on the crystal's structure and ground state.", "r²SCAN puts the magnetic metals Cr, Fe and Co too low in energy beside many of their compounds, so one that has been made can seem unstable, most of all where that element is among its competing phases."], "values": {"mean_charges_e": {"La": 1.53, "Co": -0.29, "Sn": -0.59, "Ge": -0.71, "C": -1.18}, "charges_of_unlike_sites_e": {"Co1": -0.27, "Co2": -0.32}, "mean_basin_volumes_Å3": {"La": 22.2, "Co": 15.2, "Sn": 26.4, "Ge": 22.9, "C": 12.8}}, "structure": {"cell": {"a": 11.192, "b": 4.252, "c": 7.316, "beta": 128.05}, "sites": [["La", "2a", 0, 0, 0], ["La", "2a", 0.1121, 0, 0.6373], ["Co", "2a", 0.3641, 0, 0.5576], ["Co", "2a", 0.7255, 0, 0.0764], ["Sn", "2a", 0.3796, 0, 0.2149], ["Ge", "2a", 0.7392, 0, 0.426], ["C", "2a", 0.5472, 0, 0.8132]], "relaxed_in": "r²SCAN", "starting_structure": "a calculated one from the Open Quantum Materials Database"}, "ground_state": {"method": "r²SCAN", "program": "our DFT code", "energy_above_hull_meV_per_atom": 51, "magnetic_order": "none"}, "run_times": {"this_property": ["Our DFT code, r²SCAN single point with Bader charges (7 atoms, 672 k-points): 27 s on 16 vCPUs (AMD EPYC)."]}}